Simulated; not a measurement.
{"formula": "Cs3AgSe", "space_group": "P2_1/m", "property": "refractive index and optical absorption", "method": {"name": "r²SCAN+rVV10 by independent particles, moved to HSE06's gap, without excitons, local fields, phonons or spin–orbit coupling", "program": "dft", "known_error": "In our tests on 54 crystals with direct gaps over 1.2 eV, it missed the refractive index measured below the gap by 3% on average, while Abbe numbers were about a quarter too high, and absorption near the edge was often only half the measured."}, "notes": ["The onsets share the error of HSE06's gap. In our tests on 80 compounds of Cu or Ag, HSE06 missed the measured gap by 0.35 eV on average, and was usually too narrow.", "Coordinates of k are in the reciprocal axes of the conventional cell.", "The remaining notes are on the crystal's structure and ground state.", "r²SCAN+rVV10 puts Cu's and Ag's filled d levels too high, so such a compound's gap is typically 0.6 to 1.1 eV too narrow, and can close."], "caution": "Some of these results are doubtful; see the notes after them.", "structure": {"cell": {"a": 9.274, "b": 5.303, "c": 9.526, "beta": 115.32}, "sites": [["Cs", "2e", 0.0671, 0.25, 0.1911], ["Cs", "2e", 0.3307, 0.25, 0.9242], ["Cs", "2e", 0.6185, 0.25, 0.4205], ["Ag", "2e", 0.0331, 0.25, 0.5379], ["Se", "2e", 0.6702, 0.25, 0.8258]], "relaxed_in": "r²SCAN+rVV10", "starting_structure": "a calculated one from the Alexandria database"}, "values": {"refractive_index_at_long_wavelengths": 3.37, "electronic_permittivity": 12.3, "refractive_index_at_589_nm": 1.84, "refractive_index_at_589_nm_by_polarisation": {"along b": 0.91, "perpendicular to the bc plane": 2.28, "along c": 2.34}, "birefringence_at_long_wavelengths": 2.218, "birefringence_at_589_nm": 1.428, "abbe_number": null, "onset_of_direct_absorption_at_1_per_μm_eV": 0.35, "onset_above_band_gap_eV": 0.19, "onset_of_direct_absorption_at_10_per_μm_eV": 0.64, "direct_absorption_at_589_nm_per_μm": 7.1, "efficiency_of_an_ideal_solar_cell_0.5_μm_thick_by_direct_absorption_percent": 0.7}, "ground_state": {"method": "r²SCAN+rVV10", "program": "dft", "energy_above_hull_meV_per_atom": 51, "magnetic_order": "none"}, "notes_on_the_results": {"notes": ["Every transition is moved up by 0.06 eV, which makes the least direct gap 0.31 eV, as in HSE06. The band gap in HSE06 is 0.16 eV, and without phonons nothing is absorbed between the two.", "The transition across r²SCAN+rVV10's least direct gap, at a point near k = (0.4, 0, −0.45), is weak: its Kane energy 2|p|²/m is 0.05 eV, as a mean over polarisations. The first transition at that point whose mean Kane energy is 1 eV or more lies 2.23 eV higher.", "Some polarisation reaches 1 per μm at 0.31 eV, and at 0.58 eV all of them do, a spread of 0.27 eV. The first polarisation lies perpendicular to the bc plane and the last at 8° from c, 82° apart.", "Up to 7 eV, the mean ε₂, smoothed by 0.1 eV, has peaks of 18 at 0.7 eV, 4.5 at 3.1 eV and 5.0 at 3.8 eV.", "Light of 589 nm lies above the direct gap, so the index there is the real part of a complex one, which we haven't tested and which can change fast with the wavelength. The mean index rises by 0.6283 from 656 to 486 nm, for an Abbe number of 1.4, which doesn't count, since the crystal absorbs at or near those wavelengths.", "The mean indices, the absorption, its onsets and the efficiency are from n and k averaged over the three principal polarisations, whose permittivities are the eigenvalues of the complex tensor. The electronic permittivity is the mean of those eigenvalues in the static limit, and so needn't be the mean index squared. At 589 nm the three polarisations have indices of 0.91, 2.30 and 2.32, and coefficients 4πk/λ of 11, 6.2 and 4.5 per μm. The principal polarisations aren't all linear here, so their indices differ from those of linear ones, which give the birefringence. The onsets that are given for single polarisations are for linear ones, which needn't be these. Where the polarisations differ much, a real film or powder can be far from their mean, depending on its grains' size and orientation.", "Sunlight (AM1.5G) offers 69.0 mA/cm² above the band gap of 0.16 eV, of which a film 500 nm thick on a mirror, with no reflection at its front, absorbs 67.5 by direct transitions. With only the radiative loss of a perfect absorber with that gap, a film's efficiency would be 0.7%.", "The remaining notes are on the crystal's structure and ground state.", "The crystal's relaxation moved far from the starting structure."]}, "run_times": {"this_property": ["HSE06 single point with band energies, 2 runs (10 atoms, 45 k-points): 30 s (bands at 8 k-points) and 32 s (bands at 7 k-points) on 32 vCPUs (Intel Xeon).", "HSE06 single point (10 atoms, 45 k-points): 27 s on 32 vCPUs (Intel Xeon).", "r²SCAN+rVV10 single point with independent-particle optics (10 atoms, 80 k-points, 133 bands, k·p interpolation between the k-points): 3.2 min on 4 vCPUs (Intel Xeon).", "r²SCAN+rVV10 single point with independent-particle optics (10 atoms, 80 k-points, 1 k-point for the optics, 15 empty bands): 86 s on 4 vCPUs (Intel Xeon).", "Together these used 66 vCPU-minutes."]}}